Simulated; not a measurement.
{"formula": "LiScS2", "space_group": "R-3m", "property": "electronic permittivity and Born charges", "method": {"name": "HSE06 perturbation theory, with the ions held, on the structure from r²SCAN", "program": "dft", "known_error": "In our tests of HSE06 on 19 crystals without moments, the electronic permittivity was typically 2% from the measured one, and at worst 35% too low."}, "notes": ["The indices and the reflectance, at normal incidence, hold well below the gap and above the vibrations, and the polarisability is by Clausius and Mossotti's relation. A single permittivity is a mean over directions, and the single index and the reflectance follow from the mean electronic permittivity. The principal indices are listed lowest first, and the birefringence is their spread.", "Tensors have x along a and y in the plane of a and b, and a Born tensor is that of the atom at its site's listed position, with a row for each direction of the field.", "The structure's stability wasn't tested in HSE06.", "The remaining notes are on the crystal's structure and ground state.", "The gap in r²SCAN is typically 20 to 30% too narrow, by our tests."], "structure": {"cell": {"a": 3.691, "c": 18.228}, "sites": [["Li", "3a", 0, 0, 0], ["Sc", "3b", 0, 0, 0.5], ["S", "6c", 0, 0, 0.2466]], "relaxed_in": "r²SCAN", "starting_structure": "a calculated one from the Materials Project"}, "values": {"electronic_permittivity": 5.77, "refractive_index": 2.4, "principal_refractive_indices": [2.215, 2.489, 2.489], "birefringence": 0.274, "reflectance_below_the_gap": 0.17, "electronic_polarisability_Å3_per_formula_unit": 10.5, "electronic_permittivity_tensor": [[6.19, 0, 0], [0, 6.19, 0], [0, 0, 4.91]], "born_charges_e": [{"site": "Li", "mean": 1.4, "tensor": [[1.21, 0, 0], [0, 1.21, 0], [0, 0, 1.78]]}, {"site": "Sc", "mean": 3.44, "tensor": [[4.15, 0, 0], [0, 4.15, 0], [0, 0, 2.03]]}, {"site": "S", "mean": -2.42, "tensor": [[-2.68, 0, 0], [0, -2.68, 0], [0, 0, -1.9]]}]}, "ground_state": {"method": "r²SCAN", "program": "dft", "energy_above_hull_meV_per_atom": 0, "magnetic_order": "none"}, "notes_on_the_results": {"notes": ["The field's first k-mesh was too coarse, so HSE06's response is from a finer one."]}, "run_times": {"this_property": ["HSE06 single point (4 atoms, 64 k-points): 6 s on 16 vCPUs (AMD EPYC).", "HSE06 DFPT permittivity and Born charges with their ground state, 2 runs (4 atoms): 63 s (64 k-points) and 5.4 min (256 k-points, 256-point k-mesh for the field's response in a reduced basis, 1,176-point k-mesh for the sum of the electric susceptibility, 48-point k-mesh for the exact exchange in that response) on 16 vCPUs (AMD EPYC).", "Together these used 1.7 vCPU-hours."]}}